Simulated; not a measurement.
{"formula": "PrAu2In4", "space_group": "Pnma", "property": "Mössbauer parameters", "of": {"nucleus": "197Au"}, "method": {"name": "r²SCAN", "program": "our DFT code", "known_error": "Those of linear gold(I) were 11 to 38% too small, and those of square-planar gold(III) up to 1.9 mm/s off, most of all where the measured one is near zero."}, "notes": ["Spin–orbit coupling is left out, which can move the gradients at and beside Au and In. In our tests it moved some heavy elements' by next to nothing, and Bi's in Bi₂Se₃ by over half.", "The line was fitted to shifts from −1.47 to +2.45 mm/s, so one outside that range may be further off.", "The remaining notes are on the crystal's structure and ground state.", "Pr is calculated as trivalent, with its 4f electrons held in the core, so their moment and levels are left out. Its PAW file is pslibrary's, regenerated with an added f projector that was set by agreement with VASP.", "The ground state's values with spin–orbit coupling are our DFT code's without it, plus the changes that VASP finds in r²SCAN, since our DFT code can't add it with our PAW files that hold 4f electrons in the core."], "caution": "Some of these results are doubtful; see the notes after them.", "structure": {"cell": {"a": 18.565, "b": 4.653, "c": 7.52}, "sites": [["Pr", "4c", 0.1427, 0.25, 0.0275], ["Au", "4c", 0.2159, 0.25, 0.5362], ["Au", "4c", 0.4632, 0.25, 0.7464], ["In", "4c", 0.0652, 0.25, 0.4793], ["In", "4c", 0.3111, 0.25, 0.2382], ["In", "4c", 0.3155, 0.25, 0.8273], ["In", "4c", 0.4651, 0.25, 0.3639]], "relaxed_in": "r²SCAN", "starting_structure": "a measured one from the Crystallography Open Database"}, "values": {"sites": {"Au1": {"isomer_shift_mm_per_s": null, "quadrupole_splitting_mm_per_s": 0.51, "Vzz_1e21_V_per_m2": 4.71, "asymmetry": 0.35, "Vzz_axis": "at 64° to its shortest bond (to In)"}, "Au2": {"isomer_shift_mm_per_s": null, "quadrupole_splitting_mm_per_s": 0.56, "Vzz_1e21_V_per_m2": 4.92, "asymmetry": 0.65, "Vzz_axis": "at 71° to its shortest bond (to In)"}}}, "ground_state": {"method": "r²SCAN", "program": "our DFT code", "energy_above_hull_meV_per_atom": 7, "magnetic_order_without_4f_moments": "none"}, "notes_on_the_results": {"notes": ["The parameters are for atoms at rest. Velocities are for the γ ray of 77.3 keV. The splitting has the sign of eQVzz, for the ground level's tabulated quadrupole moment Q of +547 mb (Stone, IAEA, INDC(NDS)-0833, 2021). A site's number counts its element's sites in the structure's order.", "At Au1 the isomer shift comes out as +2.79 mm/s.", "At Au2 the isomer shift comes out as +3.04 mm/s.", "At Au2, a coarser mesh of k-points changes the quadrupole splitting by 0.03 mm/s.", "By Löwdin's projections in our DFT code, Au1's d orbitals hold 9.59 electrons, and dxy + dx²−y² − (dxz + dyz)/2 − dz² is −0.01, with z along the axis of Vzz; Au2's d orbitals hold 9.59 electrons, and dxy + dx²−y² − (dxz + dyz)/2 − dz² is −0.01, with z along the axis of Vzz. These counts move charge from anions to cations, so they compare only between sites with like neighbours, and to about 0.03 electron. A positive imbalance makes Vzz more positive, but uneven p orbitals, which aren't counted, often outweigh it.", "The isomer shift is against a source in Pt, from the density at the nucleus by a straight line that is fitted to the measured shifts of 12 sites. It misses those by nearly a fifth of their range, so the shift isn't given as a value. Any hyperfine field from the 4f moments of Pr is left out."]}, "run_times": {"this_property": ["Our DFT code, r²SCAN single point with electric field gradients (28 atoms, 160 k-points): 4.5 min on 4 vCPUs (Intel Xeon).", "Our DFT code, r²SCAN single point with electric field gradients on a coarser k-mesh as a check (28 atoms, 100 k-points): 3.2 min on 4 vCPUs (Intel Xeon).", "Our DFT code, r²SCAN single point (28 atoms, 140 k-points): 76 s on 16 vCPUs (AMD EPYC).", "Together these used 51 vCPU-minutes."]}}